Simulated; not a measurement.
{"defect": "a vacancy of O", "passivant": "N", "place": "0.5 Å into the amorphous Al₂O₃ from interface 1, ZnO(11-20) under amorphous Al₂O₃", "stack": "amorphous Al₂O₃ on ZnO(11-20)", "series": ["the passivants of one O vacancy (at O188, a vacancy of O) in a stack of amorphous Al₂O₃ on ZnO(11-20), by the passivant"], "model": "The clean cell has 253 atoms and is 11.2 × 10.4 Å in the plane. It repeats 13 Å of ZnO and 12 Å of amorphous Al₂O₃, with no vacuum. The periodic stack has 13 Å of ZnO(11-20), at its own lattice, and 12 Å of amorphous Al₂O₃, with two abrupt interfaces and no hydrogen. The glass was melted and quenched between the crystal's faces, with springs to keep the crystal whole, on the learned potential NEP89, and then annealed on the learned potential PET-MAD, while a restraint kept the layers from polarising along the normal. This one was chosen from 8 that r²SCAN relaxed, by their energies, gaps, built-in fields and odd coordinations. r²SCAN aged it by keeping whichever of 210 local disturbances lowered it without ordering the glass further, and relaxed its atoms and its period. One that lowered it by 0.3 eV, at rough settings, wasn't kept. It is one model of many possible local structures. The disorder of so small a cell leaves a built-in field of about 0.7 V/nm in the film, in HSE06, which shifts its levels with depth.", "method": "Plane-wave PAW DFT in our DFT code, with waves that fade out about a cutoff of 510 eV and end at 561, the one k-point (¼, ¼, ¼) and 0.01 eV of Gaussian smearing. The meta-GGA r²SCAN and the screened hybrid HSE06 each relaxed all the atoms, at a fixed lattice. The learned potential PET-MAD, which knows no charge, relaxed 56 starts of the bare defect and 50 with the passivant, and proposed their forms. Rough neutral single points, and then the relaxed states' orbitals, suggested which charges could be stable with the Fermi level between about 0.0 and 4.1 eV on HSE06's scale below. No charge past ±4 was tried, nor past ±2 in a cell that differs from the clean one only by an O atom or an added H. This case is an exception, as its search went on to +5. r²SCAN relaxed the likeliest forms, and any that were built by rule, with the charge +2, +1 or 0 when bare and +3, +2, +1, 0 or −1 with the passivant. In each charge that the bare defect or the passivated one held, it also relaxed any new form among the lowest two that another learned potential found from those forms and 32 or more distortions. For the bare and the passivated defect that search had two rounds, whose starts and forms are counted together, repeats included. The second had more and other distortions, and handed up to twice as many forms to r²SCAN. In the end each charge's Gaussian was moved across the layers from the defect's centre, by its fitted dipole over that charge and by 4 Å at most. The dipole was fitted again there, and that correction is the one used unless it gave a lower energy. The forms were then ranked again. HSE06 relaxed the lowest of them, and further starts. Each charge's lowest state was then solved again with a free spin and a search for lower electronic states. A charge counts only if it stays at the defect, and its periodic images are removed by this study's own solution of Komsa and Pasquarello's model for layered dielectrics. The single points are only of the charges that HSE06 holds. So small a cell can't show a shallow level. A layer's band edges are calculated apart, in the same functional on a k-mesh, and lined up by the potential at its inner atoms. They are the bulk material's, and lack a thin layer's confinement, though a monolayer's are those of the lone sheet. A crystal's have r²SCAN's shift from spin–orbit coupling, which nothing else has, and a glass's lie in the tails of its bands. No energy has vibrations or temperature.", "known_errors": "Against 10 measured activation energies of H₂'s reaction with dangling bonds and of the H's loss, with zero-point terms, HSE06 was 0.35 eV off on average (16% of their size). That missed our marks, but beat predicting no change between like cases. The others' mean misses were: HISS 0.36 eV (17%), r²SCAN 0.39 eV (18%). At the Si and Ge of a channel, its barriers counted from H₂ in the gas were on average 0.33 eV too low (21%), and its energies to free an H atom 0.48 eV too high (18%). Some of the measured barriers count from H₂ dissolved in the oxide, which could move that first error by 0.1 eV (6%) either way. Those are all in Si, SiGe, SiC or SiO₂, and no other material's, passivant's or step's energy was checked. r²SCAN's anharmonic X–H stretches were on average 2.6% from 12 measured ones, some of them on free surfaces. That failed our check, as it did no better between like cases than predicting no change. Against 10 measured levels of dangling bonds at Si and SiC under SiO₂, HSE06 was 0.58 eV off on average (28% of the gap). That failed our check, as it did no better between like cases than predicting no change. On Si its +1/0 levels were on average 0.31 eV too low (28%), and its 0/−1 levels 0.13 eV too high (12%). On SiC those of a C adatom over a second-layer C, which may not be the measured centre, were 2.01 eV too high (62%). Against 46 measured levels of main-group defects in bulk crystals, placed in the middle of such stacks' channels, HSE06 gave a value for 43, and was 0.13 eV off on average (7% of the gap). That missed our marks, but beat predicting no change between like cases. Against 24 measured levels of transition metals placed likewise, HSE06 was 0.18 eV off on average (13% of the gap). That passed our check. Against 9 measured levels in insulators, which are less surely assigned, HSE06 gave a value for 7, and was 0.54 eV off on average (8% of the insulator's calculated gap), mostly too low. That missed our marks, but beat predicting no change between like cases. Against 36 measured valence offsets at insulators, HSE06 was 0.73 eV off on average (36% of their size), mostly too low. That missed our marks, but beat predicting no change between like cases. HSE06's isotropic hyperfine couplings were a median of 22% from 9 measured ones. That missed our marks, but beat predicting no change between like cases. This stack's HSE06 barrier for holes from ZnO into amorphous Al₂O₃, as a mean over its interfaces, is 0.93 eV (85%) under the median of 2 laboratories' measurements. A 4×4 k-mesh moved r²SCAN's formation energies of seven defects by up to 0.03 eV (about 1%) in a stack on Si that is 12 Å wide, and a Si vacancy's by 0.18 eV (about 5%) in one of 11 Å. The search for forms had one round unless the method says two, and it can miss a lower one, above all in a glass. After one round, a harder search put some charge over 0.1 eV lower in r²SCAN in 18 of 70 random defects, by 0.55 eV on average (19% of those formation energies) and up to 1.3. After two, a third round did so in 8 of 50 others, by 0.47 eV on average (23% of those formation energies) and up to 1.0. A state with fewer than two unpaired electrons had our DFT code's light search for lower electronic states, and its standard one lowered none of 180 such states. In 139 defects, VASP's r²SCAN levels on the same structures differed by 0.02 eV on average (0.8% of the first layer's HSE06 gap). In 73 cases drawn at random, a wider search from another seed found a passivated form over 0.1 eV lower in r²SCAN for 21, by up to 3.44 eV (74% of its binding energy). In 69 cases, VASP's r²SCAN binding energy on the same structures differed by 0.03 eV on average (0.5%).", "notes": ["In HSE06's charge +4 the passivated vacancy has moved or spread, by the test that the bare one has. Such a charge's energies and levels include that rearrangement.", "In HSE06 the valence band of amorphous Al₂O₃ reaches into the gap of ZnO, to 0.24 eV, so a level or a Fermi level under that lies in that band.", "At a level outside the gap of ZnO, one of the two charges would in time give its carrier to those bands. It stays at the defect here, since this thin cell's gap is wider or its own atoms hold it.", "Bare: No vacancy was annealed. An ionic glass can close up around an ionised one, so charge +2 may reach lower forms, which would raise its levels. In two bulk cells of amorphous IGZO, anneals gained 0.5 to 0.9 eV, though much of that may have been the glass's own ageing.", "Bare: The defect may have further levels in its own layer's wider gap, since a charge whose orbital lies in the bands of ZnO can't be kept on it here.", "With the passivant: In HSE06 these atoms have left their sites in the clean stack, by up to 2.0 Å: in charge +5 and +4, Al136 and O222; in charge +3, +2 and +1, Al136. The energies and levels of such a charge include that rearrangement.", "With the passivant: In HSE06's charge +5 and +4 the stack has rebonded well beyond the defect, and an atom over 5 Å away has moved by over 1 Å. Its energy and levels include that rearrangement.", "With the passivant: The defect may have further levels in its own layer's wider gap, since a charge whose orbital lies in the bands of ZnO can't be kept on it here.", "With the passivant: A level within about 1 eV of an edge of amorphous Al₂O₃ may be that of a carrier which the glass traps by itself, beside the defect."], "conventions": "Edges, levels and orbitals count from each functional's own valence edge of ZnO, where that layer comes nearest to the bare defect. A built-in field makes that edge vary with depth, which moves any energy that changes the charge. A binding energy is what it takes to remove the passivant, and a reaction energy is negative where passivation gives energy off. An energy at an edge or at mid-gap has the Fermi level there in ZnO, and each defect in its lowest held charge. Atoms keep their numbers in the clean stack, added ones follow those, and z runs across the layers. Each near atom is at its periodic image nearest the defect, so a bond may cross the cell's edge. An IAO charge is an atom's charge in our DFT code's intrinsic atomic orbitals.", "band_edges_eV": {"HSE06": {"ZnO": {"valence": 0.0, "conduction": 2.52}, "amorphous Al₂O₃": {"valence": 0.24, "conduction": 5.68}}, "HISS": {"ZnO": {"valence": 0.0, "conduction": 3.44}, "amorphous Al₂O₃": {"valence": 0.16, "conduction": 6.67}}, "TASK": {"ZnO": {"valence": 0.0, "conduction": 2.21}, "amorphous Al₂O₃": {"valence": 0.04, "conduction": 6.15}}, "r²SCAN": {"ZnO": {"valence": 0.0, "conduction": 1.24}, "amorphous Al₂O₃": {"valence": 0.13, "conduction": 4.5}}, "G₀W₀ from HSE06, in the bulk crystal, on HSE06's scale, with no like correction to the defect's levels": {"known_error": "G₀W₀'s edges aren't shown to be better than the hybrids'. It has no vertex terms or vibrations, its gap of Si is 1.41 eV, or 26% over the 1.12 measured at room temperature, and a start from r²SCAN made seven crystals' gaps 6 to 15% narrower.", "ZnO": {"valence": -1.18, "conduction": 2.63}}}, "binding_energy_eV": {"against a free N atom": {"with both in charge +2": {"HSE06": 1.55, "HISS": 1.16, "r²SCAN": 1.7}, "with both in charge 0": {"HSE06": 5.72, "HISS": 5.94, "r²SCAN": 5.94}, "at the valence edge": {"HSE06": 2.97, "HISS": 3.87, "r²SCAN": 1.73}, "at mid-gap": {"HSE06": 1.97, "HISS": 1.6, "r²SCAN": 2.34}, "at the conduction edge": {"HSE06": 4.38, "HISS": 5.36, "r²SCAN": 3.52}}}, "reaction_energy_at_mid-gap_eV": {"exchanging atoms with N₂ molecules": {"HSE06": 2.93, "HISS": 3.09, "r²SCAN": 2.44}, "from NH₃, giving off 3/2 H₂": {"HSE06": 4.04, "HISS": 4.31, "r²SCAN": 3.43}}, "effect on the gap of ZnO": {"bare, it has the charge +2 across the gap, as a fixed charge or an ionised donor; with the passivant, it has a deep level in the gap, though the search didn't reach charge +7, which may be lower": ["HSE06", "HISS", "TASK", "r²SCAN"]}, "lowest_held_charges_as_the_Fermi_level_rises_through_that_gap": {"bare": {"HSE06": ["+2"], "HISS": ["+2"], "TASK": ["+2"], "r²SCAN": ["+2"]}, "passivated": {"HSE06": ["+5", "+3", "+2", "+1", "0", "−1"], "HISS": ["+5", "+3", "+2", "+1", "0", "−1"], "TASK": ["+3", "+2", "+1", "0", "−1"], "r²SCAN": ["+1", "0", "−1"]}}, "charge_transition_levels_eV": {"bare": {"+2/0": {"HSE06": 3.43, "HISS": 4.11, "TASK": 2.75, "r²SCAN": 2.47}}, "passivated": {"+5/+4, which are never the lowest together in HSE06": {"HSE06": 1.08, "HISS": 1.4, "TASK": 0.14}, "+5/+3": {"HSE06": 0.34, "HISS": 0.75, "TASK": -1.1}, "+4/+3, which are never the lowest together in HSE06": {"HSE06": -0.4, "HISS": 0.11, "TASK": -2.34}, "+3/+2": {"HSE06": 0.75, "HISS": 1.2, "TASK": 0.05}, "+2/+1": {"HSE06": 0.84, "HISS": 1.28, "TASK": 0.09, "r²SCAN": -0.03}, "+1/0": {"HSE06": 1.86, "HISS": 2.16, "TASK": 0.82, "r²SCAN": 0.72}, "0/−1": {"HSE06": 2.05, "HISS": 2.69, "TASK": 1.18, "r²SCAN": 1.19}}}, "agreement_of_the_functionals": {"spread_of_the_binding_energy_at_mid-gap": "0.74 eV, or 38% of HSE06's binding energy", "all_give_the_reaction_with_the_elements_one_sign": true}, "bare_at_mid-gap_in_HSE06": [{"charge": "+2", "net_spin_moment_mu_B": 0, "atoms": [{"atom": "Al133", "bonds_angstrom": {"O194": 1.763, "O214": 1.769, "O203": 1.8, "O222": 1.828}, "bond_angles_degrees": [93.2, 97.0, 100.1, 118.3, 122.0, 125.5], "iao_charge": 1.28, "iao_charge_in_the_clean_stack": 1.25}, {"atom": "Al135", "bonds_angstrom": {"O195": 1.776, "O227": 1.815, "O184": 1.823, "O114": 1.836}, "bond_angles_degrees": [87.6, 92.9, 93.5, 102.6, 148.2, 148.4], "iao_charge": 1.27, "iao_charge_in_the_clean_stack": 1.22}, {"atom": "Zn58", "bonds_angstrom": {"O105": 1.921, "O196": 1.977, "O229": 1.986, "O222": 2.047}, "bond_angles_degrees": [91.4, 108.2, 112.1, 112.2, 115.2, 115.4], "iao_charge": 1.49, "iao_charge_in_the_clean_stack": 1.49}, {"atom": "Al140", "bonds_angstrom": {"O243": 1.747, "O234": 1.754, "O220": 1.765, "O123": 1.765}, "bond_angles_degrees": [88.2, 97.0, 106.2, 114.5, 115.7, 124.7], "iao_charge": 1.35, "iao_charge_in_the_clean_stack": 1.33}, {"atom": "O215", "bonds_angstrom": {"Al167": 1.82, "Al178": 1.827, "Al148": 1.842}, "bond_angles_degrees": [90.1, 92.6, 136.0], "iao_charge": -0.9, "iao_charge_in_the_clean_stack": -0.91}, {"atom": "Al152", "bonds_angstrom": {"O194": 1.784, "O113": 1.804, "O196": 1.889, "O120": 1.901, "O246": 2.005}, "iao_charge": 1.21, "iao_charge_in_the_clean_stack": 1.2}, {"atom": "O222", "bonds_angstrom": {"Al136": 1.785, "Al133": 1.828, "Zn58": 2.047}, "bond_angles_degrees": [106.6, 112.8, 138.7], "iao_charge": -0.99, "iao_charge_in_the_clean_stack": -0.9}, {"atom": "Al178", "bonds_angstrom": {"O198": 1.74, "O209": 1.749, "O214": 1.793, "O215": 1.827}, "bond_angles_degrees": [88.2, 90.2, 108.0, 117.1, 121.8, 129.4], "iao_charge": 1.37, "iao_charge_in_the_clean_stack": 1.35}], "distances_across_the_defect_angstrom": {"Al133–Zn58": 3.23, "Al135–Zn58": 3.91, "Al133–Al135": 4.01}, "new_bonds_angstrom": {"Zn58–O222": 2.05, "Al133–O222": 1.83, "Al178–O215": 1.83}, "broken_bonds_angstrom": {"Al140–O215": 2.64, "Al152–O222": 2.5, "Al178–O222": 3.12}, "largest_move_of_a_host_atom_angstrom": {"within 5 Å": 1.22, "beyond": 0.41}, "included_correction_for_periodic_images_eV": 0.41}], "passivated_in_HSE06": [{"charge": "+5", "net_spin_moment_mu_B": 0, "atoms": [{"atom": "N254", "bonds_angstrom": {"O222": 1.216, "O227": 1.259, "Al135": 1.991}, "bond_angles_degrees": [118.0, 119.6, 122.4], "iao_charge": 0.37}, {"atom": "Zn52", "bonds_angstrom": {"O96": 1.884, "O110": 1.906, "O105": 1.916}, "bond_angles_degrees": [114.0, 114.5, 117.6], "iao_charge": 1.45, "iao_charge_in_the_clean_stack": 1.46}, {"atom": "O203", "bonds_angstrom": {"Al133": 1.749, "Zn60": 1.913, "Zn62": 1.958}, "bond_angles_degrees": [106.5, 116.5, 132.5], "iao_charge": -1.19, "iao_charge_in_the_clean_stack": -1.21}, {"atom": "Zn54", "bonds_angstrom": {"O93": 1.887, "O98": 1.914, "O105": 1.942}, "bond_angles_degrees": [112.6, 114.4, 121.1], "iao_charge": 1.45, "iao_charge_in_the_clean_stack": 1.46}, {"atom": "O227", "bonds_angstrom": {"N254": 1.259, "Zn64": 2.204}, "bond_angles_degrees": [115.8], "iao_charge": -0.55, "iao_charge_in_the_clean_stack": -1.23}, {"atom": "Zn57", "bonds_angstrom": {"O99": 1.928, "O238": 1.932, "O120": 2.108}, "bond_angles_degrees": [98.3, 120.5, 133.5], "iao_charge": 1.5, "iao_charge_in_the_clean_stack": 1.49}, {"atom": "Al131", "bonds_angstrom": {"O186": 1.687, "O180": 1.735, "O127": 1.758, "O221": 1.777}, "bond_angles_degrees": [91.1, 93.3, 94.3, 110.5, 129.9, 131.4], "iao_charge": 1.35, "iao_charge_in_the_clean_stack": 1.33}, {"atom": "O248", "bonds_angstrom": {"Al136": 1.778, "Al165": 1.821, "Al139": 1.839}, "bond_angles_degrees": [107.8, 116.4, 135.3], "iao_charge": -0.88, "iao_charge_in_the_clean_stack": -0.9}], "new_bonds_angstrom": {"Zn58–O222": 2.06, "O118–Al159": 2.0, "Al130–O210": 1.97, "Al130–O220": 1.94, "Al133–O206": 1.93, "Al135–O198": 1.83, "Al135–N254": 1.99, "Al136–O180": 1.8, "Al136–O248": 1.78, "Al147–O216": 2.05, "Al148–O221": 1.95, "Al156–O190": 2.03, "Al165–O234": 1.9, "Al168–O244": 1.92, "Al170–O185": 1.9, "Al175–O195": 2.1, "Al178–O215": 1.88, "O222–N254": 1.22, "O227–N254": 1.26}, "broken_bonds_angstrom": {"Zn52–O203": 3.05, "Zn54–O227": 2.32, "Zn57–O227": 3.11, "Al131–O248": 2.94, "Al135–O227": 2.87, "Al136–O198": 2.52, "Al136–O222": 3.7, "Al145–O220": 2.8, "Al152–O222": 3.1, "Al159–O185": 2.63, "Al165–O198": 2.35, "Al175–O180": 3.05, "Al175–O240": 3.1, "Al178–O222": 3.68}, "largest_move_of_a_host_atom_angstrom": {"within 5 Å": 2.05, "beyond": 1.13}, "localised_orbitals": [{"eV": 1.73, "spin": "both", "filling": 0.0, "share_on_the_near_atoms": 0.95, "largest_shares": {"N254": 0.44, "O222": 0.25, "O227": 0.15}}], "included_correction_for_periodic_images_eV": 2.21}, {"charge": "+4", "net_spin_moment_mu_B": 1, "atoms": [{"atom": "N254", "bonds_angstrom": {"O222": 1.283, "O227": 1.38, "Al135": 1.913}, "bond_angles_degrees": [116.1, 117.1, 120.1], "iao_charge": 0.1}, {"atom": "O222", "bonds_angstrom": {"N254": 1.283, "Zn58": 1.954}, "bond_angles_degrees": [111.5], "iao_charge": -0.55, "iao_charge_in_the_clean_stack": -0.9}, {"atom": "Zn52", "bonds_angstrom": {"O96": 1.897, "O105": 1.906, "O110": 1.922}, "bond_angles_degrees": [112.7, 113.7, 114.5], "iao_charge": 1.46, "iao_charge_in_the_clean_stack": 1.46}, {"atom": "O203", "bonds_angstrom": {"Al133": 1.751, "Zn60": 1.917, "Zn62": 1.972}, "bond_angles_degrees": [106.0, 117.2, 129.7], "iao_charge": -1.19, "iao_charge_in_the_clean_stack": -1.21}, {"atom": "Zn57", "bonds_angstrom": {"O99": 1.926, "O238": 1.936, "O120": 2.112}, "bond_angles_degrees": [98.4, 120.7, 133.3], "iao_charge": 1.5, "iao_charge_in_the_clean_stack": 1.49}, {"atom": "O227", "bonds_angstrom": {"N254": 1.38, "Zn64": 2.032, "Zn54": 2.068}, "bond_angles_degrees": [115.8, 116.6, 120.1], "iao_charge": -0.77, "iao_charge_in_the_clean_stack": -1.23}, {"atom": "Al131", "bonds_angstrom": {"O186": 1.69, "O180": 1.732, "O127": 1.759, "O221": 1.778}, "bond_angles_degrees": [90.8, 93.1, 94.0, 110.1, 130.9, 131.2], "iao_charge": 1.35, "iao_charge_in_the_clean_stack": 1.33}, {"atom": "O248", "bonds_angstrom": {"Al136": 1.786, "Al165": 1.824, "Al139": 1.828}, "bond_angles_degrees": [106.2, 117.6, 135.6], "iao_charge": -0.88, "iao_charge_in_the_clean_stack": -0.9}], "new_bonds_angstrom": {"Zn58–O222": 1.95, "O118–Al159": 2.0, "Al130–O210": 1.99, "Al130–O220": 1.93, "Al133–O206": 1.95, "Al135–O198": 1.89, "Al135–N254": 1.91, "Al136–O180": 1.8, "Al136–O248": 1.79, "Al147–O216": 2.07, "Al148–O221": 1.95, "Al156–O190": 2.04, "Al165–O234": 1.9, "Al168–O244": 1.91, "Al170–O185": 1.92, "Al175–O195": 2.08, "Al178–O215": 1.9, "O222–N254": 1.28, "O227–N254": 1.38}, "broken_bonds_angstrom": {"Zn52–O203": 2.9, "Zn57–O227": 3.2, "Al131–O248": 2.94, "Al135–O227": 2.81, "Al136–O198": 2.49, "Al136–O222": 3.53, "Al145–O220": 2.81, "Al152–O222": 2.88, "Al159–O185": 2.61, "Al175–O180": 3.05, "Al175–O240": 3.09, "Al178–O222": 3.57}, "largest_move_of_a_host_atom_angstrom": {"within 5 Å": 1.83, "beyond": 1.1}, "hirshfeld_spins": {"N254": 0.51, "O222": 0.29, "O227": 0.08}, "hyperfine_couplings_MHz": [{"atom": "O222", "isotope": "O-17", "isotropic": -33.2, "principal_values": [-139.7, 18.3, 21.7]}, {"atom": "N254", "isotope": "N-14", "isotropic": 49.7, "principal_values": [12.8, 13.9, 122.4]}, {"atom": "O227", "isotope": "O-17", "isotropic": -12.3, "principal_values": [-40.5, 0.1, 3.4]}, {"atom": "Zn64", "isotope": "Zn-67", "isotropic": 35.2, "principal_values": [33.6, 33.6, 38.3]}], "localised_orbitals": [{"eV": 0.17, "spin": "up", "filling": 1.0, "share_on_the_near_atoms": 0.96, "largest_shares": {"N254": 0.42, "O222": 0.28, "O227": 0.13}}, {"eV": 3.65, "spin": "down", "filling": 0.0, "share_on_the_near_atoms": 0.63, "largest_shares": {"N254": 0.31, "O222": 0.16, "O227": 0.05}}], "included_correction_for_periodic_images_eV": 1.39}, {"charge": "+3", "net_spin_moment_mu_B": 2, "atoms": [{"atom": "N254", "bonds_angstrom": {"O222": 1.234, "Al135": 2.073, "Zn58": 2.247}, "bond_angles_degrees": [90.9, 120.4, 132.0], "iao_charge": -0.21}, {"atom": "O222", "bonds_angstrom": {"N254": 1.234}, "iao_charge": -0.23, "iao_charge_in_the_clean_stack": -0.9}, {"atom": "Al131", "bonds_angstrom": {"O186": 1.719, "O180": 1.751, "O127": 1.787, "O221": 1.793}, "bond_angles_degrees": [87.1, 91.5, 93.8, 105.9, 130.6, 137.3], "iao_charge": 1.36, "iao_charge_in_the_clean_stack": 1.33}, {"atom": "O248", "bonds_angstrom": {"Al139": 1.772, "Al136": 1.848, "Al165": 1.851}, "bond_angles_degrees": [92.9, 120.0, 146.8], "iao_charge": -0.89, "iao_charge_in_the_clean_stack": -0.9}, {"atom": "Al136", "bonds_angstrom": {"O232": 1.798, "O184": 1.83, "O248": 1.848, "O198": 1.915, "O180": 1.919}, "iao_charge": 1.3, "iao_charge_in_the_clean_stack": 1.3}, {"atom": "Al145", "bonds_angstrom": {"O243": 1.773, "O200": 1.778, "O212": 1.79, "O236": 1.79}, "bond_angles_degrees": [91.2, 92.1, 113.5, 114.3, 119.9, 122.9], "iao_charge": 1.35, "iao_charge_in_the_clean_stack": 1.32}, {"atom": "O220", "bonds_angstrom": {"Al132": 1.775, "Al140": 1.83, "Al130": 1.945}, "bond_angles_degrees": [94.2, 125.4, 126.6], "iao_charge": -0.89, "iao_charge_in_the_clean_stack": -0.91}, {"atom": "Al152", "bonds_angstrom": {"O194": 1.754, "O113": 1.777, "O196": 1.895, "O120": 1.919, "O246": 2.01}, "iao_charge": 1.2, "iao_charge_in_the_clean_stack": 1.2}], "new_bonds_angstrom": {"Zn58–N254": 2.25, "O118–Al159": 2.0, "Al130–O210": 2.08, "Al130–O220": 1.95, "Al133–O206": 1.95, "Al135–N254": 2.07, "Al136–O180": 1.92, "Al136–O248": 1.85, "Al147–O216": 2.17, "Al148–O221": 1.97, "Al156–O190": 2.03, "Al165–O234": 1.98, "Al168–O244": 1.92, "Al170–O185": 1.93, "Al175–O195": 2.08, "Al178–O215": 1.97, "O222–N254": 1.23}, "broken_bonds_angstrom": {"Al131–O248": 2.72, "Al136–O222": 3.04, "Al145–O220": 2.79, "Al152–O222": 2.42, "Al159–O185": 2.59, "Al165–O244": 2.38, "Al175–O180": 2.91, "Al175–O240": 3.02, "Al178–O222": 2.49}, "largest_move_of_a_host_atom_angstrom": {"within 5 Å": 1.38, "beyond": 0.87}, "hirshfeld_spins": {"N254": 1.04, "O222": 0.65}, "hyperfine_couplings_MHz": [{"atom": "O222", "isotope": "O-17", "isotropic": -30.4, "principal_values": [-63.6, -58.6, 31.1]}, {"atom": "N254", "isotope": "N-14", "isotropic": 21.9, "principal_values": [-10.8, 32.9, 43.6]}, {"atom": "Al135", "isotope": "Al-27", "isotropic": 27.3, "principal_values": [23.0, 23.6, 35.4]}, {"atom": "O184", "isotope": "O-17", "isotropic": -7.0, "principal_values": [-11.1, -5.1, -4.8]}], "localised_orbitals": [{"eV": -0.64, "spin": "up", "filling": 1.0, "share_on_the_near_atoms": 0.85, "largest_shares": {"N254": 0.45, "O222": 0.3}}, {"eV": 2.33, "spin": "down", "filling": 0.0, "share_on_the_near_atoms": 0.95, "largest_shares": {"N254": 0.41, "O222": 0.29, "Zn58": 0.07}}, {"eV": 3.53, "spin": "down", "filling": 0.0, "share_on_the_near_atoms": 0.86, "largest_shares": {"N254": 0.48, "O222": 0.25}}], "included_correction_for_periodic_images_eV": 0.83}, {"charge": "+2", "net_spin_moment_mu_B": 1, "atoms": [{"atom": "N254", "bonds_angstrom": {"O222": 1.363, "Zn58": 1.986, "Al135": 2.029}, "bond_angles_degrees": [101.6, 120.0, 132.9], "iao_charge": -0.49}, {"atom": "Al131", "bonds_angstrom": {"O186": 1.722, "O180": 1.751, "O221": 1.779, "O127": 1.781}, "bond_angles_degrees": [87.1, 92.9, 93.8, 107.2, 130.9, 136.2], "iao_charge": 1.36, "iao_charge_in_the_clean_stack": 1.33}, {"atom": "O248", "bonds_angstrom": {"Al139": 1.765, "Al136": 1.846, "Al165": 1.858}, "bond_angles_degrees": [92.8, 120.8, 146.1], "iao_charge": -0.89, "iao_charge_in_the_clean_stack": -0.9}, {"atom": "Al136", "bonds_angstrom": {"O232": 1.797, "O184": 1.821, "O248": 1.846, "O180": 1.901, "O198": 1.912}, "iao_charge": 1.29, "iao_charge_in_the_clean_stack": 1.3}, {"atom": "O222", "bonds_angstrom": {"N254": 1.363, "Al178": 1.862, "Al152": 2.088}, "bond_angles_degrees": [110.3, 121.1, 121.5], "iao_charge": -0.43, "iao_charge_in_the_clean_stack": -0.9}, {"atom": "Al145", "bonds_angstrom": {"O243": 1.769, "O212": 1.787, "O200": 1.787, "O236": 1.797}, "bond_angles_degrees": [91.4, 92.6, 113.0, 114.9, 120.5, 121.1], "iao_charge": 1.35, "iao_charge_in_the_clean_stack": 1.32}, {"atom": "O220", "bonds_angstrom": {"Al132": 1.773, "Al140": 1.87, "Al130": 1.933}, "bond_angles_degrees": [93.9, 126.6, 127.4], "iao_charge": -0.89, "iao_charge_in_the_clean_stack": -0.91}, {"atom": "Al159", "bonds_angstrom": {"O235": 1.775, "O217": 1.835, "O239": 1.838, "O205": 1.938, "O118": 1.991}, "iao_charge": 1.33, "iao_charge_in_the_clean_stack": 1.33}], "new_bonds_angstrom": {"Zn58–N254": 1.99, "O118–Al159": 1.99, "Al130–O210": 2.23, "Al130–O220": 1.93, "Al133–O206": 1.95, "Al135–N254": 2.03, "Al136–O180": 1.9, "Al136–O248": 1.85, "Al148–O221": 2.05, "Al156–O190": 2.06, "Al165–O234": 1.97, "Al168–O244": 1.92, "Al170–O185": 1.96, "Al175–O195": 2.08, "O222–N254": 1.36}, "broken_bonds_angstrom": {"Al131–O248": 2.75, "Al136–O222": 3.18, "Al145–O220": 2.75, "Al159–O185": 2.56, "Al165–O244": 2.4, "Al175–O180": 2.93, "Al175–O240": 3.02}, "largest_move_of_a_host_atom_angstrom": {"within 5 Å": 1.41, "beyond": 0.78}, "hirshfeld_spins": {"N254": 0.66, "O222": 0.21}, "hyperfine_couplings_MHz": [{"atom": "N254", "isotope": "N-14", "isotropic": 36.8, "principal_values": [-3.7, -0.8, 114.8]}, {"atom": "O222", "isotope": "O-17", "isotropic": -26.2, "principal_values": [-105.6, 12.2, 14.7]}, {"atom": "Al135", "isotope": "Al-27", "isotropic": -28.1, "principal_values": [-29.9, -28.6, -25.8]}, {"atom": "Zn58", "isotope": "Zn-67", "isotropic": -22.6, "principal_values": [-24.7, -22.6, -20.5]}], "localised_orbitals": [{"eV": -0.65, "spin": "up", "filling": 1.0, "share_on_the_near_atoms": 0.51, "largest_shares": {"N254": 0.23, "O222": 0.09, "Zn58": 0.05, "O105": 0.05}}, {"eV": -0.4, "spin": "up", "filling": 1.0, "share_on_the_near_atoms": 0.91, "largest_shares": {"N254": 0.5, "O222": 0.29}}, {"eV": -0.35, "spin": "down", "filling": 1.0, "share_on_the_near_atoms": 0.5, "largest_shares": {"N254": 0.23, "O222": 0.09, "Zn58": 0.06, "O105": 0.04}}, {"eV": 3.5, "spin": "down", "filling": 0.0, "share_on_the_near_atoms": 0.89, "largest_shares": {"N254": 0.57, "O222": 0.18}}], "included_correction_for_periodic_images_eV": 0.36}, {"charge": "+1", "net_spin_moment_mu_B": 0, "atoms": [{"atom": "N254", "bonds_angstrom": {"O222": 1.536, "Al133": 1.871, "Zn58": 1.979, "Al135": 1.996}, "bond_angles_degrees": [82.4, 95.3, 110.5, 114.9, 123.1, 124.1], "iao_charge": -0.8}, {"atom": "Al131", "bonds_angstrom": {"O186": 1.717, "O180": 1.761, "O127": 1.779, "O221": 1.78}, "bond_angles_degrees": [87.7, 92.2, 94.3, 108.0, 132.6, 134.0], "iao_charge": 1.36, "iao_charge_in_the_clean_stack": 1.33}, {"atom": "O248", "bonds_angstrom": {"Al139": 1.757, "Al165": 1.85, "Al136": 1.851}, "bond_angles_degrees": [92.9, 121.7, 145.2], "iao_charge": -0.9, "iao_charge_in_the_clean_stack": -0.9}, {"atom": "Al136", "bonds_angstrom": {"O232": 1.79, "O184": 1.826, "O248": 1.851, "O198": 1.899, "O180": 1.902}, "iao_charge": 1.29, "iao_charge_in_the_clean_stack": 1.3}, {"atom": "O222", "bonds_angstrom": {"N254": 1.536, "Al178": 1.838, "Al152": 2.001}, "bond_angles_degrees": [106.3, 115.7, 121.5], "iao_charge": -0.57, "iao_charge_in_the_clean_stack": -0.9}, {"atom": "Al145", "bonds_angstrom": {"O243": 1.759, "O236": 1.777, "O212": 1.783, "O200": 1.788}, "bond_angles_degrees": [91.5, 94.0, 113.0, 115.0, 118.6, 121.8], "iao_charge": 1.35, "iao_charge_in_the_clean_stack": 1.32}, {"atom": "O220", "bonds_angstrom": {"Al132": 1.765, "Al140": 1.868, "Al130": 1.9}, "bond_angles_degrees": [94.0, 127.2, 128.7], "iao_charge": -0.89, "iao_charge_in_the_clean_stack": -0.91}, {"atom": "Al159", "bonds_angstrom": {"O235": 1.788, "O239": 1.835, "O217": 1.841, "O205": 1.938, "O118": 1.979}, "iao_charge": 1.32, "iao_charge_in_the_clean_stack": 1.33}], "new_bonds_angstrom": {"Zn58–N254": 1.98, "O118–Al159": 1.98, "Al130–O220": 1.9, "Al133–N254": 1.87, "Al135–N254": 2.0, "Al136–O180": 1.9, "Al136–O248": 1.85, "Al156–O190": 2.1, "Al165–O234": 1.98, "Al168–O244": 1.94, "Al170–O185": 1.99, "Al175–O195": 2.11, "O222–N254": 1.54}, "broken_bonds_angstrom": {"Al131–O248": 2.78, "Al136–O222": 3.13, "Al145–O220": 2.79, "Al159–O185": 2.46, "Al165–O244": 2.35, "Al175–O180": 2.96, "Al175–O240": 3.01}, "largest_move_of_a_host_atom_angstrom": {"within 5 Å": 1.4, "beyond": 0.71}, "localised_orbitals": [{"eV": -0.14, "spin": "both", "filling": 1.0, "share_on_the_near_atoms": 0.86, "largest_shares": {"N254": 0.39, "O222": 0.18, "Zn58": 0.08}}], "included_correction_for_periodic_images_eV": 0.07, "near_atoms_angstrom": {"N254": [0.24, 0.28, 0.34], "Al133": [-1.48, 1.01, 0.36], "Al135": [0.62, -1.63, 0.74], "O222": [0.52, 1.44, 1.31], "Zn58": [1.29, 1.04, -1.16], "O114": [-1.09, -2.3, 0.15], "O227": [1.32, -2.1, -0.96], "O203": [-2.49, 0.46, -1.0], "O214": [-1.73, 0.53, 2.07], "O105": [0.33, 0.5, -2.79], "Zn62": [-2.33, -1.51, -1.14], "O194": [-1.31, 2.71, -0.08], "Al178": [-0.19, 0.95, 2.93], "Zn54": [0.37, -1.49, -2.68], "O184": [2.4, -1.26, 1.49], "Al152": [0.26, 3.28, 0.56], "Zn52": [-1.52, 1.19, -2.77], "O198": [1.09, -0.13, 3.39], "Al136": [2.88, -0.03, 2.76], "O232": [3.34, 1.49, 1.93], "O243": [-2.33, -1.89, 3.1], "O127": [-3.97, 1.25, 3.17], "Al130": [0.51, -3.43, 3.96], "O212": [-4.52, -2.12, 1.73], "Al145": [-3.35, -3.2, 2.53], "O236": [-2.45, -4.45, 1.64], "Al165": [1.65, -0.71, 5.05], "Al140": [-1.7, -2.01, 4.77], "O180": [4.67, -0.67, 2.75], "O248": [3.17, 0.23, 4.57], "O220": [-1.31, -3.79, 4.35], "O221": [-4.5, -1.07, 4.23], "Al131": [-5.42, 0.34, 3.65], "O200": [-4.62, -3.83, 3.62], "O118": [2.39, -1.78, 6.38], "Al139": [4.18, 1.03, 5.77], "Al132": [-2.03, 5.19, 5.06], "O186": [-5.58, 1.44, 4.96], "O217": [4.12, 0.12, 7.19], "Al159": [4.09, -1.71, 7.38], "O239": [3.79, -3.52, 7.42], "O205": [-5.18, -1.81, 7.4], "O235": [3.73, -1.26, 9.08]}}, {"charge": "0", "net_spin_moment_mu_B": 1, "atoms": [{"atom": "N254", "bonds_angstrom": {"Al133": 1.846, "Al135": 1.887, "Zn58": 1.972}, "bond_angles_degrees": [107.3, 119.6, 132.9], "iao_charge": -0.95}], "new_bonds_angstrom": {"Zn58–N254": 1.97, "Al133–N254": 1.85, "Al135–N254": 1.89}, "largest_move_of_a_host_atom_angstrom": {"within 5 Å": 0.11, "beyond": 0.05}, "hirshfeld_spins": {"N254": 0.71}, "hyperfine_couplings_MHz": [{"atom": "N254", "isotope": "N-14", "isotropic": 25.4, "principal_values": [-13.8, -12.5, 102.4]}, {"atom": "O222", "isotope": "O-17", "isotropic": -43.2, "principal_values": [-80.2, -24.9, -24.7]}, {"atom": "Al133", "isotope": "Al-27", "isotropic": -33.7, "principal_values": [-35.2, -33.9, -32.2]}, {"atom": "Al135", "isotope": "Al-27", "isotropic": -31.3, "principal_values": [-32.8, -32.5, -28.5]}], "localised_orbitals": [{"eV": -0.3, "spin": "up", "filling": 1.0, "share_on_the_near_atoms": 0.47, "largest_shares": {"N254": 0.24, "O222": 0.1, "O224": 0.07}}, {"eV": -0.14, "spin": "down", "filling": 1.0, "share_on_the_near_atoms": 0.49, "largest_shares": {"N254": 0.23, "O105": 0.09, "Zn58": 0.07}}, {"eV": 3.35, "spin": "down", "filling": 0.0, "share_on_the_near_atoms": 0.47, "largest_shares": {"N254": 0.28, "O222": 0.04}}, {"eV": 3.55, "spin": "down", "filling": 0.0, "share_on_the_near_atoms": 0.49, "largest_shares": {"N254": 0.33, "O222": 0.05}}], "included_correction_for_periodic_images_eV": 0.0}, {"charge": "−1", "net_spin_moment_mu_B": 0, "atoms": [{"atom": "N254", "bonds_angstrom": {"Al133": 1.827, "Al135": 1.835, "Zn58": 1.954, "Al136": 1.978}, "bond_angles_degrees": [92.1, 92.8, 103.2, 114.3, 119.6, 128.4], "iao_charge": -1.28}], "new_bonds_angstrom": {"Zn58–N254": 1.95, "Al133–N254": 1.83, "Al135–N254": 1.83, "Al136–N254": 1.98}, "largest_move_of_a_host_atom_angstrom": {"within 5 Å": 0.44, "beyond": 0.13}, "localised_orbitals": [{"eV": 0.25, "spin": "both", "filling": 1.0, "share_on_the_near_atoms": 0.79, "largest_shares": {"N254": 0.37, "Zn58": 0.1}}, {"eV": 0.99, "spin": "both", "filling": 1.0, "share_on_the_near_atoms": 0.9, "largest_shares": {"N254": 0.49, "O222": 0.19}}], "included_correction_for_periodic_images_eV": 0.13}], "higher_forms_with_the_passivant": {"charge +5": {"HSE06": [{"eV_higher": 0.35, "net_spin_moment_mu_B": 0, "new_bonds_angstrom": {"Al130–O210": 1.9, "Al130–O220": 1.9, "Al133–O206": 1.96, "Al135–N254": 1.95, "Al136–O180": 1.84, "Al136–O248": 1.75, "Al147–O216": 2.06, "Al148–O221": 2.0, "Al156–O190": 1.99, "Al165–O234": 1.98, "Al168–O244": 1.98, "Al170–O185": 1.9, "Al175–O195": 1.95, "Al178–O215": 1.89, "O184–N254": 1.3, "O222–N254": 1.19}, "broken_bonds_angstrom": {"Zn52–O203": 3.1, "Al130–O195": 2.43, "Al131–O248": 2.86, "Al135–O184": 2.68, "Al136–O222": 2.94, "Al145–O220": 2.91, "Al152–O222": 3.2, "Al159–O185": 2.62, "Al165–O244": 2.41, "Al175–O180": 3.08, "Al175–O240": 3.0, "Al178–O222": 3.08}}]}, "charge +2": {"r²SCAN": [{"eV_higher": 0.21, "net_spin_moment_mu_B": 1, "new_bonds_angstrom": {"Zn58–N254": 2.14, "O118–Al159": 1.97, "Al130–O210": 2.16, "Al130–O220": 1.9, "Al133–N254": 2.0, "Al135–N254": 2.07, "Al136–O180": 1.89, "Al136–O248": 1.85, "Al147–O216": 2.22, "Al156–O190": 2.06, "Al165–O234": 1.96, "Al168–O244": 1.93, "Al170–O185": 1.96, "Al175–O195": 2.08, "O222–N254": 1.4}, "broken_bonds_angstrom": {"Al131–O248": 2.79, "Al136–O222": 3.13, "Al145–O220": 2.86, "Al159–O185": 2.56, "Al165–O244": 2.38, "Al175–O180": 2.96}}, {"eV_higher": 0.68, "net_spin_moment_mu_B": 1, "new_bonds_angstrom": {"Zn58–O222": 2.18, "O114–N254": 1.4, "O118–Al159": 2.0, "Al130–O220": 1.9, "Al133–O222": 1.95, "Al133–N254": 2.09, "Al135–N254": 1.89, "Al136–O180": 1.89, "Al136–O248": 1.82, "Al156–O190": 2.08, "Al165–O234": 1.95, "Al168–O244": 1.97, "Al170–O185": 1.98}, "broken_bonds_angstrom": {"O114–Al135": 2.59, "Al131–O248": 2.82, "Al136–O222": 3.43, "Al145–O220": 2.71, "Al159–O185": 2.48, "Al165–O244": 2.47, "Al175–O180": 2.83, "Al176–O207": 2.46}}]}, "charge +1": {"HSE06": [{"eV_higher": 0.08, "net_spin_moment_mu_B": 0, "new_bonds_angstrom": {"Zn58–N254": 2.0, "Al133–N254": 1.86, "Al135–N254": 2.01, "Al178–O215": 1.89, "O222–N254": 1.55}, "broken_bonds_angstrom": {"Al140–O215": 2.62, "Al178–O222": 2.47}}], "r²SCAN": [{"eV_higher": 0.08, "net_spin_moment_mu_B": 0, "new_bonds_angstrom": {"Zn58–N254": 2.0, "Al133–N254": 1.87, "Al135–N254": 2.01, "Al178–O215": 1.89, "O222–N254": 1.59}, "broken_bonds_angstrom": {"Al140–O215": 2.61, "Al178–O222": 2.52}}]}, "charge 0": {"r²SCAN": [{"eV_higher": 1.2, "net_spin_moment_mu_B": 1, "new_bonds_angstrom": {"Zn58–N254": 1.94, "O114–Al133": 1.84, "Al132–O230": 1.88, "Al133–N254": 1.84, "Al135–N254": 1.97, "Al136–N254": 2.17, "Al143–O246": 2.13, "Al148–O221": 2.02, "Al150–O224": 2.16, "Al151–O194": 1.82, "Al155–O206": 1.89, "Al178–O215": 1.94}, "broken_bonds_angstrom": {"O114–Al135": 2.63, "O120–Al152": 2.58, "Al133–O194": 3.56, "Al140–O215": 3.18, "Al155–O230": 2.99}}]}, "charge −1": {"r²SCAN": [{"eV_higher": 1.74, "net_spin_moment_mu_B": 0, "new_bonds_angstrom": {"Zn58–N254": 1.92, "O114–Al133": 1.89, "Al133–N254": 1.79, "Al135–N254": 1.83, "Al136–N254": 1.95, "Al151–O194": 1.89}, "broken_bonds_angstrom": {"O114–Al135": 2.59, "O120–Al152": 2.47, "Al133–O194": 3.52, "Al164–O209": 2.49}}]}}, "charges_tried_and_not_held_with_the_passivant": {"r²SCAN": {"+3": "a hole lay in the stack's own filled states, wholly or in part"}}, "run_times": ["r²SCAN relaxation in our DFT code, 40 runs (252 to 253 atoms): 60 to 709 s each on 16 vCPUs (AMD EPYC, AMD EPYC 9755, Intel Xeon, Intel Xeon 6975P-C).", "search of the defect's forms with the learned potential PET-MAD, 4 runs (252 to 253 atoms): 202 to 340 s each on 16 vCPUs (AMD EPYC, Intel Xeon).", "r²SCAN single point with a search for lower states in our DFT code, 8 runs (252 to 253 atoms): 106 to 450 s each on 16 vCPUs (AMD EPYC, Intel Xeon, Intel Xeon 6975P-C, Intel Xeon Platinum 8488C).", "r²SCAN rough single points on the proposed forms in our DFT code, 10 runs (252 to 253 atoms): 73 to 178 s each on 16 vCPUs (AMD EPYC, AMD EPYC 9R45, Intel Xeon 6975P-C).", "relaxations with a learned potential, and not DFT, 11 runs (252 to 253 atoms): 8 to 17 s each on one shared H100.", "HSE06 relaxation in our DFT code, 12 runs (252 to 253 atoms): 280 to 4,041 s each on 16 vCPUs (AMD EPYC, Intel Xeon, Intel Xeon 6975P-C).", "HSE06 single point with a search for lower states in our DFT code (253 atoms): 45 s on one H200.", "HSE06 single point with a search for lower states in our DFT code, 4 runs (252 to 253 atoms): 34 to 37 s each on one H100.", "HSE06 single point with a search for lower states in our DFT code, 5 runs (253 atoms): 644 to 2,122 s each on 32 vCPUs (AMD EPYC, Intel Xeon).", "HSE06 relaxation in our DFT code, 3 runs (253 atoms): 33 to 37 s each on one H100.", "HISS single point with a search for lower states in our DFT code, 7 runs (252 to 253 atoms): 619 to 3,017 s each on 32 vCPUs (AMD EPYC, Intel Xeon).", "HISS single point with a search for lower states in our DFT code (253 atoms): 56 s on one H200.", "TASK single point with a search for lower states in our DFT code, 8 runs (252 to 253 atoms): 144 to 603 s each on 16 vCPUs (AMD EPYC, Intel Xeon, Intel Xeon 6975P-C).", "HISS single point with a search for lower states in our DFT code, 2 runs (253 atoms): 48 to 49 s each on one H100.", "TASK single point with a search for lower states in our DFT code, 2 runs (253 atoms): 13 s each on one H100."]}